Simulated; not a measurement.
{"material": "amorphous Ta₅₇Hf₃₆Si₇ oxide", "nominal_atomic_percent": {"Hf": 10.96, "O": 69.56, "Si": 2.13, "Ta": 17.35}, "how_its_cells_were_made": "The learned potential PET-MAD-S 1.6 cooled 6 melts of about 101 atoms (starting temperature 4400 to 4500 K) at 97 to 99 K/ps, with its pressure corrected to DFT's, to 45% of their starting temperature, and then to 300 K in a few ps. VASP, in r²SCAN+rVV10 without spin, then relaxed each glass's atoms and volume at 0 K. Springs kept the hot anions from pairing. So fast a quench leaves more disorder than a real glass has, and the composition may really crystallise or unmix.", "cell": "Number 5 of 6. One cell's values scatter about the glass's.", "atoms_in_the_cell": {"Hf": 11, "O": 71, "Si": 2, "Ta": 18}, "structure": {"method": "A learned potential's quench, last relaxed in r²SCAN+rVV10 by our DFT code.", "cubic_cell_side_angstrom": 11.251, "positions_angstrom": {"Hf": [[9.35, 4.41, 0.15], [5.79, 10.42, 3.26], [2.27, 0.81, 1.13], [7.18, 1.99, 2.01], [3.72, 7.87, 5.62], [2.59, 9.12, 3.09], [1.29, 3.83, 11.18], [8.4, 0.29, 5.32], [10.94, 3.26, 5.19], [6.25, 3.49, 9.55], [5.69, 0.73, 10.94]], "O": [[7.04, 9.73, 4.86], [0.68, 10.08, 8.2], [2.24, 9.49, 0.97], [5.58, 7.99, 6.6], [8.21, 10.04, 9.64], [7.2, 0.87, 3.81], [9.87, 7.56, 3.34], [0.62, 8.37, 10.25], [7.7, 0.26, 0.56], [7.4, 4.68, 10.79], [9.88, 0.82, 9.81], [3.81, 0.08, 0.02], [4.76, 1.65, 9.25], [9.54, 10.11, 4.28], [0.0, 2.23, 6.94], [8.44, 7.78, 5.61], [3.88, 3.33, 4.62], [3.12, 3.66, 7.29], [2.07, 8.03, 4.61], [7.22, 1.56, 9.34], [4.27, 4.02, 9.86], [3.02, 7.28, 2.31], [3.17, 2.31, 2.2], [7.87, 1.78, 6.72], [7.52, 7.7, 11.06], [9.1, 4.07, 5.64], [9.51, 5.93, 10.05], [0.52, 11.16, 0.27], [9.8, 0.05, 7.16], [0.73, 2.27, 1.2], [9.66, 9.37, 0.67], [1.35, 2.63, 4.2], [6.9, 3.76, 2.87], [0.8, 6.98, 7.84], [6.14, 2.58, 0.26], [2.93, 6.59, 9.05], [10.22, 0.61, 2.17], [3.11, 9.19, 9.73], [4.25, 9.52, 4.42], [0.84, 11.09, 5.42], [7.89, 4.34, 8.33], [0.63, 4.67, 6.36], [9.99, 1.39, 4.65], [2.44, 4.72, 2.93], [2.38, 2.16, 10.62], [10.7, 3.1, 10.52], [0.35, 9.48, 2.8], [7.15, 6.94, 3.41], [4.88, 5.43, 2.05], [0.41, 7.33, 1.48], [2.17, 1.09, 8.01], [5.84, 5.9, 9.28], [7.34, 9.39, 2.29], [4.7, 6.0, 4.66], [6.41, 4.51, 5.3], [5.87, 9.88, 10.89], [8.93, 2.55, 1.05], [7.84, 7.6, 8.23], [1.6, 4.17, 9.19], [7.45, 10.51, 7.18], [5.64, 3.62, 7.39], [4.48, 9.51, 2.01], [4.59, 7.43, 0.02], [2.85, 5.31, 0.44], [2.9, 8.75, 7.15], [5.6, 0.66, 1.88], [11.25, 4.92, 0.96], [10.96, 4.81, 3.8], [3.26, 5.95, 6.56], [1.87, 0.06, 2.98], [8.95, 5.51, 1.8]], "Si": [[2.66, 3.17, 3.46], [3.27, 5.76, 2.0]], "Ta": [[8.38, 8.48, 3.83], [1.69, 8.57, 8.57], [6.16, 5.39, 3.46], [4.45, 4.44, 6.02], [0.5, 0.46, 7.11], [1.7, 5.34, 7.63], [7.24, 8.64, 6.78], [8.5, 0.34, 8.63], [7.86, 9.61, 0.26], [7.62, 3.64, 6.63], [0.32, 9.01, 0.69], [10.45, 1.39, 0.36], [3.1, 2.45, 8.88], [7.76, 6.42, 9.74], [4.06, 9.28, 0.1], [11.21, 11.15, 3.61], [10.61, 5.99, 2.48], [4.15, 5.94, 10.2]]}}, "density": {"method": "The volume that VASP's r²SCAN+rVV10 gave after the learned potential's quench.", "known_error": "It was 4% from the measured density (root mean square) in 45 oxide glasses and dense films.", "g_per_cm3": 7.48}, "thermal_conductivity": {"method": "Calculated by the harmonic theory of Allen and Feldman, in r²SCAN+rVV10 without spin, by our plane-wave PAW DFT code. That relaxed the cell's atoms again at its volume, to 0.003 eV/Å, and found its force constants by perturbation theory, at 500 eV and Γ. They were interpolated to 4×4×4 wavevectors, with the long-ranged forces of the Born charges. A mode's diffusivity sums its couplings to the others by the heat flux, and we gave that sum's delta function a Gaussian's standard deviation of 1.1 meV, which is four spacings of the lower half of the modes. The modes have Bose–Einstein statistics, and the structure is frozen at every temperature. Anharmonicity, the long free paths of sound waves, any electrons' heat and a film's interfaces are left out.", "known_error": "It usually reads low, and it failed its check on films. For about 55 bulk oxide glasses at room temperature, it gave a median 0.8 of the measured value, and 0.65 to 1.1 for eight in ten. About a quarter of those were measured as diffusivities, which we multiplied by our own heat capacities. For 19 oxide and nitride films the median was 0.8 too, but that range was 0.5 to 1.6, and it predicted the changes between one laboratory's films no better than assuming none. In–Zn and In–Ga–Zn oxides read 0.45 to 0.75, and no oxide of Hf or Zr could be checked. Other temperatures are nearly unchecked, and the cold values can be much lower still, as Si₃N₄'s was at 100 K.", "at_300_k_w_per_m_k": 0.683, "along_x_y_and_z_at_300_k_w_per_m_k": [0.665, 0.666, 0.719], "by_temperature_w_per_m_k": {"100 K": 0.359, "150 K": 0.483, "200 K": 0.571, "250 K": 0.636, "300 K": 0.683, "400 K": 0.745, "500 K": 0.781, "600 K": 0.803}}, "dielectric_response": {"method": "Perturbation theory in r²SCAN+rVV10 by our DFT code, on a shifted 2×2×2 mesh, with the ions' part from the harmonic modes at Γ. One soft mode can dominate that part in a cell.", "known_error": "These weren't themselves checked against measurements. In 356 oxide cells both constants were a median 2% above those of a method in VASP, whose static constant erred by about 25% against measured oxides. That one was 1.6 to 1.8 times too high for five of nine films with much La or Zr, and only 0.4 to 0.6 of the four highest measured constants, those of Nb₂O₅, SrTa₂O₆, LaLuO₃ and a bismuth borate.", "electronic_dielectric_constant": 4.02, "static_dielectric_constant": 15.6, "mean_born_charges_e": {"Hf": 5.13, "O": -2.43, "Si": 3.8, "Ta": 6.02}}, "run_times": ["r²SCAN+rVV10 relaxation, perturbation theory with a field and Allen–Feldman sums in our DFT code (102 atoms): 702 s on 16 vCPUs (AMD EPYC)."]}